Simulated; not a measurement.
{"formula": "MgFeCrO4", "space_group": "Imma", "property": "Bader charges", "method": {"name": "r²SCAN+U (U = 2.5 eV on Fe and 1 eV on Cr), with Bader's analysis of the density", "program": "our DFT code", "known_error": "In our tests on over 100 crystals, our DFT code's and VASP's mean charges of an element differed by 0.01 e in the median, and by about 0.3 e at most, in perchlorates, where our DFT code's match a calculation with all the electrons."}, "notes": ["A Bader charge is not an oxidation state: in a salt it's usually smaller, and in an alloy it also counts how the atoms share the space.", "Our own script averages the atoms' charges, and gives any maximum of the density on a bond between two like atoms of a non-metal or metalloid to those atoms.", "The remaining notes are on the crystal's structure and ground state.", "In our tests on oxides, the gap in r²SCAN with a U missed measured ones by 0.5 eV on average, and was about as often too wide as too narrow.", "r²SCAN+U can choose the wrong magnetic order, or give one to a crystal that really has none."], "values": {"mean_charges_e": {"Mg": 1.75, "Fe": 1.91, "Cr": 1.86, "O": -1.38}, "mean_basin_volumes_Å3": {"Mg": 5.3, "Fe": 7.5, "Cr": 7.6, "O": 13.5}}, "structure": {"cell": {"a": 5.944, "b": 5.956, "c": 8.386}, "sites": [["Mg", "4e", 0, 0.25, 0.6267], ["Fe", "4c", 0.25, 0.25, 0.25], ["Cr", "4a", 0, 0, 0], ["O", "8h", 0, 0.0192, 0.2378], ["O", "8i", 0.2257, 0.25, 0.0076]], "relaxed_in": "r²SCAN+U (U = 2.5 eV on Fe and 1 eV on Cr)", "starting_structure": "a calculated one from the Materials Project"}, "ground_state": {"method": "r²SCAN+U", "program": "our DFT code", "energy_above_hull_meV_per_atom": 21, "magnetic_order": "ferrimagnetic"}, "run_times": {"this_property": ["Our DFT code, r²SCAN+U single point with Bader charges (14 atoms, 300 k-points, spin-polarised): 24 s on 16 vCPUs (AMD EPYC)."]}}